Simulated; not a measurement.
{"formula": "K3Cr2P3S12", "space_group": "P2_1/c", "property": "the gap and the moments in a hybrid functional", "method": {"name": "a hybrid functional, starting from the crystal as relaxed in r²SCAN+rVV10", "program": "dft", "settings": {"hybrid": "r2SCANh"}, "run_in": "r²SCANh", "as_run": ["The DFT code calculated the crystal as relaxed in r²SCAN+rVV10, with no atom moved and in its magnetic order, in r²SCANh, which has 10% exact exchange at every range, with the rest of exchange and correlation from r²SCAN."], "in_general": "Bands and any moments are made self-consistent in the hybrid from the ground state's magnetic order, with atoms held and without spin–orbit coupling. The less a crystal screens, the more exact exchange it needs. In our tests against 125 nonmagnetic solids' measured gaps, HSE06 was mostly nearer where PBE0 gave under 5 eV, which averaged 0.5 too wide. PBE0 was nearer above. Beyond 6.5 eV both fell short. The DFT code gives the levels and the moments, and our own scripts find the band edges among them."}, "notes": ["The DFT code calculated the crystal as relaxed in r²SCAN+rVV10, with no atom moved and in its magnetic order, in r²SCANh, which has 10% exact exchange at every range, with the rest of exchange and correlation from r²SCAN."], "values": {"band_gap_by_r²SCANh_in_eV": 2.97}, "structure": {"cell": {"a": 9.711, "b": 11.987, "c": 19.288, "beta": 113.69}, "sites": [["K", "4e", 0.1938, 0.1324, 0.1998], ["K", "4e", 0.2786, 0.0723, 0.5455], ["K", "4e", 0.2996, 0.0742, 0.8813], ["Cr", "4e", 0.2394, 0.7249, 0.7911], ["Cr", "4e", 0.2261, 0.7169, 0.6028], ["P", "4e", 0.0268, 0.1801, 0.3522], ["P", "4e", 0.2471, 0.7444, 0.4491], ["P", "4e", 0.4867, 0.6216, 0.7468], ["S", "4e", 0.0621, 0.6553, 0.6667], ["S", "4e", 0.0571, 0.6262, 0.0719], ["S", "4e", 0.0845, 0.6117, 0.2527], ["S", "4e", 0.1156, 0.6492, 0.8669], ["S", "4e", 0.1202, 0.6299, 0.477], ["S", "4e", 0.2476, 0.1714, 0.3877], ["S", "4e", 0.2915, 0.1142, 0.7114], ["S", "4e", 0.3918, 0.6797, 0.4061], ["S", "4e", 0.3827, 0.553, 0.6405], ["S", "4e", 0.3741, 0.684, 0.0507], ["S", "4e", 0.3973, 0.7147, 0.2272], ["S", "4e", 0.3935, 0.5593, 0.8171]], "relaxed_in": "r²SCAN+rVV10", "starting_structure": "a measured one from the Crystallography Open Database"}, "notes_on_the_results": {"notes": ["Band gap (r²SCANh): 2.97 eV, indirect, from Γ to the zone-boundary point k = (0, 0.5, 0). At their nearest, the two edges' k-points lie 0.26 Å⁻¹ apart. The least direct gap is 2.98 eV, at the zone-boundary point k = (0, 0.5, 0). r²SCAN+rVV10's own gap is 2.15 eV, from the zone-boundary point k = (0.5, 0, 0) to the zone-boundary point k = (0, 0.5, 0), and its least direct gap is 2.17 eV. Here k is in the reciprocal axes of the conventional cell.", "Moments in r²SCANh: Cr1 2.78 (2.72 before), Cr2 2.77 (2.72 before) μB, with a net moment of 0.00 μB per formula unit."]}, "run_times": {"this_calculation": ["r²SCANh single point with band energies (80 atoms, 4 k-points, bands at 2 k-points, spin-polarised): 3.9 min on 32 vCPUs (AMD EPYC)."]}}